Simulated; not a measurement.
{"formula": "IrBrCl2", "space_group": "Cm", "property": "band gap", "method": {"name": "HSE06, without phonons or spin–orbit coupling, but for the values that name the coupling", "program": "dft", "known_error": "We have no test on such crystals, and in our tests on nine compounds of Pd, Pt or Ir without moments, none an oxide, fluoride or chloride, HSE06 missed the measured gap by 0.3 eV on average, either way."}, "notes": ["If this gap lies between the filled and the empty d levels of Ir, excitations within that shell can absorb light far below it.", "HSE06's band edges were sought on its k-mesh, at points where the ground state's bands lie at or near their edges, and where its own levels pointed to a narrower gap. So a place that symmetry doesn't fix is usually taken from those bands, and is only rough.", "The change that spin–orbit coupling makes to the gap is from HSE06 made self-consistent with it.", "Coordinates of k are in the reciprocal axes of the conventional cell."], "caution": "The crystal's structure or ground state is in some doubt; see the notes after the results.", "values": {"band_gap_eV": 3.06, "gap_type": "indirect", "valence_top_at": "zone-boundary point k = (0.5, 0.5, 0)", "conduction_bottom_at": "near k = (0.62, 0.06, 0.34)", "least_direct_gap_eV": 3.19, "least_direct_gap_at": "zone-boundary point k = (0, 1, 0.5)", "band_gap_with_spin_orbit_eV": 3.0, "least_direct_gap_with_spin_orbit_eV": 3.11}, "structure": {"cell": {"a": 6.167, "b": 10.581, "c": 5.852, "beta": 91.97}, "sites": [["Ir", "4b", 0, 0.1654, 0], ["Br", "4b", 0.1612, 0.3305, 0.7607], ["Cl", "2a", 0.1457, 0, 0.7844], ["Cl", "2a", 0.8652, 0, 0.2279], ["Cl", "4b", 0.3297, 0.1783, 0.2192]], "relaxed_in": "r²SCAN+rVV10", "starting_structure": "a calculated one from the Alexandria database"}, "ground_state": {"method": "r²SCAN+rVV10", "program": "dft", "energy_above_hull_meV_per_atom": 13, "band_gap_eV": 1.97, "band_gap_with_spin_orbit_eV": 1.89, "magnetic_order": "none"}, "notes_on_the_results": {"notes": ["The remaining notes are on the crystal's structure and ground state.", "Another structure of this formula, one from OQMD in space group C2/m, lies 10 meV per atom below the crystal."]}, "run_times": {"this_property": ["HSE06 single point with band energies, 2 runs (8 atoms): 13 s (3×3×3 k-mesh, bands at 4 k-points) and 30 s (60 k-points, bands at 8 k-points) on 16 vCPUs (Intel Xeon).", "HSE06+SOC single point with band energies (8 atoms, 3×3×3 k-mesh, bands at 4 k-points): 2.6 min on 16 vCPUs (Intel Xeon).", "Together these used 53 vCPU-minutes."]}}